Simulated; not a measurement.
{"formula": "Y5Ir4Sn", "space_group": "P4/mmm", "property": "relaxed structure and formation energy", "method": {"name": "r²SCAN", "program": "our DFT code", "known_error": "On alloys and other crystals with few anions or none in our tests, it missed measured formation enthalpies by 0.05 eV per atom and volumes by 1.5% on average. Its competing phases and elements may have used any of our builds. Put on one zero, their energies agreed within 0.13 meV per atom in nine of ten, but about one magnetic run in fifty ended in another state."}, "notes": ["A learned potential took the relaxation's first steps, and DFT finished it. No distortion of lower symmetry was looked for, except any that an order of spins or orbitals brings, so the crystal may be unstable against one.", "The values with spin–orbit coupling rest on a further run, with no atom moved and the spins started along c. All the others leave it out. In our tests on six compounds, our DFT code and VASP differed by 0.01 eV per atom on average in the coupling's effect on the formation energy.", "The hull is built from a list of measured and predicted phases of these elements, in the same method. Most of those were relaxed by a learned potential and then loosely by DFT, which in a few left the potential's cell as it was.", "In our tests the cohesive energies of 22 transition metals missed by 0.4 eV per atom on average, and a compound carries its elements' errors in proportion.", "The states at the Fermi level are averaged over about 0.1 eV.", "A label such as Y1 counts that element's sites, in the structure's order.", "The formation energy is relative to hcp Y (ferromagnetic in r²SCAN, unlike the real metal; the moments lower that metal by about 40 meV per Y atom), fcc Ir and grey Sn.", "Our list of phases has no other structure of this formula, so none was compared.", "r²SCAN puts grey tin, the reference for Sn, about 0.1 eV per atom too far below white tin, the metal (against the real difference in Mehl et al., arXiv:2010.07168). So a metal's formation energy can be about 0.1 eV too high for each Sn atom, as our fit to measured intermetallics also finds, with a wide scatter. That changes its energy above the hull only where elemental Sn is a competing phase."], "caution": "Some of these results are doubtful; see the notes after them.", "structure": {"cell": {"a": 3.363, "c": 18.853}, "sites": [["Y", "1a", 0, 0, 0], ["Y", "2g", 0, 0, 0.1862], ["Y", "2g", 0, 0, 0.3724], ["Ir", "2h", 0.5, 0.5, 0.0934], ["Ir", "2h", 0.5, 0.5, 0.2822], ["Sn", "1d", 0.5, 0.5, 0.5]], "relaxed_in": "r²SCAN", "before_relaxation": {"source": "a calculated one from the Alexandria database", "space_group": "P4/mmm", "cell": {"a": 3.345, "c": 19.293}, "sites": [["Y", "1a", 0, 0, 0], ["Y", "2g", 0, 0, 0.187], ["Y", "2g", 0, 0, 0.3733], ["Ir", "2h", 0.5, 0.5, 0.0938], ["Ir", "2h", 0.5, 0.5, 0.2832], ["Sn", "1d", 0.5, 0.5, 0.5]]}}, "values": {"formation_energy_eV_per_atom": -0.849, "energy_above_hull_meV_per_atom": 33, "cohesive_energy_eV_per_atom": 6.08, "band_gap_eV": 0.0, "states_at_fermi_level_per_eV_per_atom": 0.32, "unenhanced_sommerfeld_coefficient_mJ_per_K2_per_mol_of_atoms": 0.75, "density_g_per_cm3": 10.37, "volume_Å3_per_atom": 21.32, "magnetic_order": "ferromagnetic", "kind_of_order_is_decided_in_this_method": false, "net_moment_μB_per_formula_unit": 0.07, "formation_energy_with_spin_orbit_eV_per_atom": -0.828, "band_gap_with_spin_orbit_eV": 0.0, "states_at_fermi_level_with_spin_orbit_per_eV_per_atom": 0.31, "dimensions_of_bonding": 3, "is_polar": false, "nearest_neighbours_Å": {"Y–Ir": 2.92, "Sn–Sn": 3.36}, "neighbours": {"Y1": "8 Ir at 2.96 Å and 6 Y (4 at 3.36 and 2 at 3.51 Å)", "Y2": "8 Ir (4 at 2.95 and 4 at 2.99 Å) and 6 Y (4 at 3.36 and 2 at 3.51 Å)", "Y3": "4 Ir at 2.92 Å, 5 Y (4 at 3.36 and 1 at 3.51 Å) and 4 Sn at 3.38 Å", "Ir1": "8 Y (4 at 2.95 and 4 at 2.96 Å) and 4 Ir at 3.36 Å", "Ir2": "8 Y (4 at 2.92 and 4 at 2.99 Å) and 4 Ir at 3.36 Å", "Sn": "4 Sn at 3.36 Å and 8 Y at 3.38 Å"}, "lowest_mixture_of_other_formulas": [{"formula": "Y4Ir3", "space_group": "R-3m", "share_of_atoms": 0.544, "formation_energy_eV_per_atom": -0.859, "structure_is_from": "Alexandria"}, {"formula": "Y2Ir2Sn", "space_group": "C2/c", "share_of_atoms": 0.389, "formation_energy_eV_per_atom": -0.91, "structure_is_from": "Alexandria"}, {"formula": "Y3IrSn2", "space_group": "Pnma", "share_of_atoms": 0.067, "formation_energy_eV_per_atom": -0.894, "structure_is_from": "Alexandria"}], "energy_above_that_mixture_meV_per_atom": 33}, "notes_on_the_results": {"notes": ["The magnetic order is undecided, since the lowest states are too close to rank with confidence. DFT often gives a metal weak moments that the real one lacks, so this one's may not be real.", "Spin–orbit coupling takes its largest spin moment from 0.16 to 0.04 μB."]}, "run_times": {"relaxation_and_ground_state": ["The learned potential PET-MAD, first guess at the structure, which DFT may not use (10 atoms): 13 s on 4 vCPUs (AMD EPYC).", "Our DFT code, r²SCAN single point, 11 runs: from 9 s (10 atoms, 144 k-points, light settings) to 56 s (20 atoms, 72 k-points, spin-polarised, light settings) on 4 vCPUs (AMD EPYC), summing to 5.1 min.", "Our DFT code, r²SCAN single point, 5 runs (spin-polarised): from 13 s (20 atoms, 81 k-points, light settings) to 28 s (10 atoms, 484 k-points) on 16 vCPUs (AMD EPYC), summing to 95 s.", "Our DFT code, r²SCAN relaxation, 6 runs (10 atoms): from 9 s (196 k-points, 3 steps) to 70 s (484 k-points, spin-polarised, 5 steps) on 16 vCPUs (AMD EPYC), summing to 2.8 min.", "Our DFT code, r²SCAN single point with band energies (10 atoms, 484 k-points, bands at 126 k-points, spin-polarised): 25 s on 16 vCPUs (AMD EPYC).", "Our DFT code, r²SCAN single point with density of states (10 atoms, 98 k-points, 784-point k-mesh for the density of states, spin-polarised): 12 s on 16 vCPUs (AMD EPYC).", "Our DFT code, r²SCAN+SOC single point with density of states (10 atoms, 98 k-points, 784-point k-mesh for the density of states): 39 s on 16 vCPUs (AMD EPYC).", "Together these used 1.9 vCPU-hours."]}}